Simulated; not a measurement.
{"property": "binding of a point defect to a dislocation", "host": "C", "host_structure": "diamond-cubic", "dislocation": "Frank partial of interstitial type", "burgers_vector": "1/3⟨111⟩, 2.06 Å long", "line": "⟨110⟩", "fault_plane": "{111}", "form": "5/7 ring, with every atom fourfold (rings as seen along the line)", "defect": "Co in place of C", "series": ["Substitutes for C, and its vacancy, at the Frank partial of interstitial type in diamond, by defect", "Co in place of C at the dislocations of diamond, by dislocation", "Substitutional Co at the Frank partial of interstitial type in diamond-cubic elements, by host"], "definition": "The defect's energy in the perfect crystal less that at its best place found at the core, each over the same cell without it, so that a positive value means attraction. The defect is defined by the atoms added and removed, and may take any shape. The main value has the Fermi level at the middle of each method's own gap, and on each side the charge that HSE06 makes stable there, among those found. The cores' own bands keep their filling.", "cell": "A periodic cell of 624 atoms, 10.1 Å long along the line, has two straight dislocations of opposite sign, joined by a ribbon of extrinsic stacking fault. Each lies 13 Å from the nearest other, and the cell was strained to cancel its mean stress, except along the line. One dislocation takes the defect.", "method": "Plane-wave PAW DFT in our DFT code, at 0 K, with no vibrations or spin–orbit coupling. Every run has a cutoff of 330 eV (the middle of its fade, and below the program's default for many elements) and Gaussian smearing of 0.01 eV. r²SCAN relaxed the structures, at its own lattice. The values in HSE06 and a dielectric-dependent r²SCAN hybrid (17.3% exact exchange, which is 1/ε∞ in r²SCAN) are single points on those. Each supercell's energy follows our DFT code's search for lower electronic states, magnetic ones included. The reference is a perfect supercell of 576 atoms with the same length along the line. Forces are under 0.02 eV/Å, at the k-point (¼, ¼, ¼). Charged cells have Kumagai and Oba's correction, with r²SCAN's static permittivity (a mean of 5.8), and the two cells are aligned by the potential at the atoms farthest from the cores. A charge counts only where our own test finds its carriers bound to the defect, and not spread through the cell or along a core. A carrier that only a hybrid's own relaxation would trap is missed.", "search": "At the core the learned potential PET-OMat made 65 relaxations, from unlike sites and from random leaps. At each charge of the main search another learned potential relaxed 45 starts. DFT relaxed 12 structures: the lowest of those and some sites picked for their strain or bonding, and at other charges its own lowest. The perfect crystal was searched likewise, with 5 in DFT.", "known_errors": "This kind of calculation missed its small check against measurements. In Si, r²SCAN binds neutral O 44% and neutral B 90% more strongly than measured, and neutral Au 53% more weakly, though measurements average over sites. A weaker check of sites, mostly against images of nitride alloys, passed with 9 of 10: in eight cases in GaN, AlN and diamond (four from one experiment) r²SCAN puts the solute on the observed side of the core, as its size alone would, and in GaN it picks the dislocation that gathers more Al, but not the one that gathers more Mg. Binding energies in other hosts, and the charge levels, are unchecked. In 15 repeats, a cell with 1.8 times the atoms changed r²SCAN's binding by 0.025 eV (3%) on average, and by up to 0.08 eV (20%) for a charged dopant in GaAs. In 5, a longer line changed it by 0.016 eV (1%) on average. In 29 random cases, two searches from different seeds, one twice as wide and neither with exchanges of atoms, gave main values within 0.05 eV in 25. For a vacancy and an interstitial in SiC they differed by 0.6 and 0.7 eV (19 and 66%). In 6 cases the energy at some charge differed by over 0.1 eV, so the other charges and the levels are less sure. On 67 bindings in 14 semiconductors, r²SCAN in VASP differed by 0.024 eV (2%) on average, and at most by 0.18 eV (43%), for Cu in InP. That leaves out five in which VASP ended in another spin state, and those in which it gave no value. In 58 tests of r²SCAN, PBEsol and RPBE on small cells, these settings gave forces within 0.5% of those at 600 eV with the default cores.", "charge": {"at_the_core": -1, "in_the_perfect_crystal": 0}, "binding_energy_eV": {"r²SCAN": 5.04, "HSE06": 5.0, "dielectric-dependent r²SCAN hybrid": 5.05}, "agreement": "All find attraction. They span 0.05 eV, or 1% of their mean size.", "by_charge": {"+1": {"r²SCAN at the core": "5 C at 1.74–2.06 Å, 0.0 μB", "r²SCAN in the perfect crystal": "4 C at 1.74 Å, 0.0 μB", "binding_eV": {"r²SCAN": 3.47, "HSE06": 3.42}}, "0": {"r²SCAN at the core": "5 C at 1.77–2.02 Å, 1.0 μB", "r²SCAN in the perfect crystal": "4 C at 1.73–1.75 Å, 1.0 μB", "binding_eV": {"r²SCAN": 4.67, "HSE06": 4.7}}, "−1": {"r²SCAN at the core": "6 C at 1.82–2.24 Å, 0.0 μB", "r²SCAN in the perfect crystal": "4 C at 1.75 Å, 2.0 μB", "binding_eV": {"r²SCAN": 5.81, "HSE06": 5.62}}, "−2": {"r²SCAN at the core": "5 C at 1.64–1.95 Å, 1.0 μB, but not stable while the clean core is neutral, so the core itself may hold these carriers", "r²SCAN in the perfect crystal": "4 C at 1.76–1.77 Å, 3.0 μB"}, "−3": {"r²SCAN at the core": "5 C at 1.65–1.96 Å, 0.0 μB, but not stable while the clean core is neutral, so the core itself may hold these carriers", "r²SCAN in the perfect crystal": "not calculated"}}, "charge_levels": {"about": "Transitions between the charges that count, in eV above the perfect crystal's valence edge, so with no shallow, hydrogen-like ones. HSE06 has only the charges that r²SCAN makes stable, or nearly so, in or near its gap, at the core or in the crystal. The core's are given only within the window in which the clean core stays neutral, as judged by the clean array's bands and by opening a bond to trap two carriers. Here it's narrowed by a deeper trap, which separate runs found by relaxing a guest's charged form without the guest.", "r²SCAN": {"crystal's_gap": 4.38, "in_the_perfect_crystal": {"+1/0": 1.6, "0/−1": 2.96, "−1/−2": 4.2}, "window": [0.14, 3.3], "at_the_core": {"+1/0": 0.41, "0/−1": 1.82}, "binding_eV_with_the_Fermi_level_at_the_window's_ends": [3.47, 5.81]}, "HSE06": {"crystal's_gap": 5.29, "in_the_perfect_crystal": {"+1/0": 1.86, "0/−1": 3.27, "−1/−2": 4.59}, "window": [0.15, 3.95], "at_the_core": {"+1/0": 0.58, "0/−1": 2.34}, "binding_eV_with_the_Fermi_level_at_the_window's_ends": [3.42, 5.62]}}, "by_place": {"about": "r²SCAN's binding at each unlike place that it relaxed, with the charge 0 there and in the perfect crystal.", "columns": ["x from the core's middle (Å)", "y", "the clean site's volume (% over the crystal's)", "nearest atoms", "binding (eV)"], "rows": [[-1.4, 0.0, 11.5, "5 C at 1.77–2.02 Å", 4.67], [-1.4, 1.4, 18.4, "4 C at 1.79–1.89 Å", 4.13], [-0.7, -0.8, 9.3, "6 C at 1.80–2.14 Å, with 3 μB, for 1 in the crystal", 3.55], [4.9, -7.3, 0.1, "4 C at 1.73–1.76 Å", 0.32, "between the dislocations"], [2.2, -1.3, -14.4, "5 C at 1.70–2.12 Å", -1.24]]}, "structures_in_r²SCAN": {"about": "Of the main states. Atoms are given in Å from the guest, with z along the line, and at the core y normal to {111}. The crystal's nearest neighbours are 1.54 Å apart. A Löwdin charge depends on its basis, and suits only a comparison of the two places.", "clean_core": {"period_ang": 2.52, "in_5.03_ang_of_line": {"rings_of_3_4_5_or_7_atoms": {"5": 4, "7": 6}, "atoms_without_their_four_usual_neighbours": {}}, "shortest_and_longest_bonds_ang": {"C–C": [1.44, 1.8]}, "least_and_greatest_bond_angle_deg": [94, 130]}, "at_the_core": {"ang_from_the_core's_middle": 1.2, "side": "away from the extra half-plane (stretched)", "clean_site's_Voronoi_volume_percent_over_the_crystal's": 11.5, "clean_site's_neighbours": {"C": 4}, "electron's_potential_energy_at_the_clean_site_over_the_far_atoms'_eV": -0.42, "nearest_atoms": "6 C at 1.82–2.24 Å", "ang_off_its_site": 0.48, "host_atoms_that_moved_over_0.3_bonds": 0, "Lowdin_charge_e": 0.87, "moment_added_to_the_cell_muB": 0.0, "charge_correction_eV": 0.18, "atoms": ["Co 0.00 0.00 0.00", "C 0.51 -1.08 1.37", "C 0.35 -1.02 -1.48", "C -0.25 1.79 -0.49", "C 1.60 -0.45 -0.94", "C -1.82 -0.73 -0.33", "C 2.07 0.55 0.66", "C -0.34 -0.39 2.34", "C -1.03 2.11 0.80", "C 1.79 -0.39 1.80", "C -0.26 1.63 2.06", "C -2.53 -0.17 0.90", "C -0.39 -0.34 -2.70", "C 1.16 2.45 -0.52"]}, "in_the_perfect_crystal": {"nearest_atoms": "4 C at 1.73–1.75 Å", "ang_off_its_site": 0.1, "host_atoms_that_moved_over_0.3_bonds": 0, "Lowdin_charge_e": 0.88, "moment_added_to_the_cell_muB": 1.0, "guest's_Hirshfeld_moment_muB": 0.5, "relaxation_volume_from_the_cell's_pressure_ang3": 7.9, "atoms": ["Co 0.00 0.00 0.00", "C 0.79 -0.71 1.36", "C -0.07 1.73 -0.11", "C 0.76 -0.63 -1.44", "C -1.63 -0.63 -0.07", "C -0.03 -0.08 2.48", "C 1.42 2.03 -0.08", "C -0.78 2.04 1.19", "C 2.17 -0.08 1.21", "C -2.24 -0.07 1.20", "C 2.16 -0.07 -1.34", "C -0.78 2.06 -1.36", "C 0.71 -2.18 1.23", "C -0.03 -0.06 -2.60", "C -2.24 -0.06 -1.34", "C -1.51 -2.14 -0.07", "C 0.70 -2.14 -1.34"]}}, "run_times": ["r²SCAN relaxation of the host alone in the dipole's cell, with a search for lower electronic states, in our DFT code (624 atoms): 456 s on 8 vCPUs (AMD EPYC).", "a search of a defect's sites and shapes, with the learned potential PET-OMat, 2 runs (576 to 624 atoms): 329 to 574 s each on 16 vCPUs (AMD EPYC).", "r²SCAN relaxation of the defect in the dipole's cell, with a search for lower electronic states, in our DFT code, 12 runs (624 atoms): 26 to 66 s each on one H100.", "relaxations with a learned potential, and not DFT, 9 runs (576 to 624 atoms): 8 to 15 s each on one shared H100.", "r²SCAN relaxation of the host after the guest has left, in the dipole's cell, with a search for lower electronic states, in our DFT code, 3 runs (624 atoms): 15 to 17 s each on one H100.", "HSE06 single point of the defect in the dipole's cell, with a search for lower electronic states, in our DFT code, 5 runs (624 atoms): 46 to 85 s each on one H100.", "HSE06 single point of the host alone in the dipole's cell, with a search for lower electronic states, in our DFT code (624 atoms): 30 s on one H200.", "r²SCAN relaxation of carriers that the clean core traps, in the dipole's cell, with a search for lower electronic states, in our DFT code, 2 runs (624 atoms): 412 to 2,054 s each on 8 vCPUs (AMD EPYC).", "dielectric-dependent r²SCAN hybrid single point of the defect in the dipole's cell, with a search for lower electronic states, in our DFT code (624 atoms): 60 s on one H100.", "dielectric-dependent r²SCAN hybrid single point of the host alone in the dipole's cell, with a search for lower electronic states, in our DFT code (624 atoms): 30 s on one H200.", "r²SCAN relaxation of the host alone in the perfect supercell, with a search for lower electronic states, in our DFT code (576 atoms): 261 s on 8 vCPUs (AMD EPYC).", "r²SCAN relaxation of the defect in the perfect supercell, with a search for lower electronic states, in our DFT code, 5 runs (576 atoms): 18 to 27 s each on one H100.", "HSE06 single point of the defect in the perfect supercell, with a search for lower electronic states, in our DFT code, 4 runs (576 atoms): 28 to 58 s each on one H100.", "HSE06 single point of the host alone in the perfect supercell, with a search for lower electronic states, in our DFT code (576 atoms): 25 s on one H200.", "dielectric-dependent r²SCAN hybrid single point of the defect in the perfect supercell, with a search for lower electronic states, in our DFT code (576 atoms): 57 s on one H100.", "dielectric-dependent r²SCAN hybrid single point of the host alone in the perfect supercell, with a search for lower electronic states, in our DFT code (576 atoms): 42 s on one H200."]}